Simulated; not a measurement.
{"formula": "RbUV2O8", "space_group": "P-3m1", "property": "magnetic ground state among collinear orders", "method": {"name": "r²SCAN+U (U = 1 eV on uranium and 1 eV on V)", "program": "dft", "known_error": "On oxides and halides of Ce and uranium we have tested it on only two measured magnets, which are too few to give its error."}, "notes": ["The moments are spins alone, and a site's is that within a sphere whose radius is about 0.4 of its atom's shortest bond.", "The values with spin–orbit coupling rest on a further run, with no atom moved and the spins started along c. All the others leave it out. A small change in an actinide's spin doesn't show that the coupling matters little.", "The moments on uranium are the spins alone, without the orbital moment, which opposes the spin and is usually as large or larger. The real moments on uranium, and their order, may be quite different, or they may vanish.", "In our tests on UO₂, CeO₂ and CeF₃, the gap in r²SCAN+U was about 1 to 3 eV too narrow (against the measured gaps in Chen and Kaltsoyannis, J. Phys. Chem. C 126, 11426, 2022; Lukens et al., Chemical Science, 2023; and Itoh et al., Journal of Luminescence, 2009).", "With spin–orbit coupling a gap in r²SCAN+U is usually too narrow, so it needn't be nearer the real one than the gap without."], "caution": "Some of these results are doubtful; see the notes after them.", "structure": {"cell": {"a": 5.808, "c": 7.78}, "sites": [["Rb", "1a", 0, 0, 0], ["U", "1b", 0, 0, 0.5], ["V", "2d", "1/3", "2/3", 0.2599], ["O", "2d", "1/3", "2/3", 0.0531], ["O", "6i", 0.169, 0.831, 0.3335]], "relaxed_in": "r²SCAN+U (U = 1 eV on uranium and 1 eV on V)", "starting_structure": "a calculated one from the Alexandria database"}, "values": {"magnetic_order": "ferromagnetic", "kind_of_order_is_decided_in_this_method": false, "net_moment_μB_per_formula_unit": 1.0, "magnetisation_T": 0.051, "site_moments_μB": {"U": 0.89}, "with_spin_orbit": {"sizes_of_spin_moments_μB": {"U": 0.83}, "net_spin_moment_μB_per_formula_unit": 0.93}, "without_it_on_the_same_k_points": {"sizes_of_spin_moments_μB": {"U": 0.89}, "net_spin_moment_μB_per_formula_unit": 1.0}, "list_of_orders": [{"order": "spins opposed in none of the U–U pairs at 5.81 Å and all at 7.78 Å", "energy_meV_per_magnetic_atom": 0.0}, {"order": "parallel spins", "energy_meV_per_magnetic_atom": 0}, {"order": "spins opposed in 2/3 of the U–U pairs at 5.81 Å and all at 7.78 Å", "energy_meV_per_magnetic_atom": 0.1}, {"order": "spins opposed in 2/3 of the U–U pairs at 5.81 Å and none at 7.78 Å", "energy_meV_per_magnetic_atom": 0.1}]}, "ground_state": {"method": "r²SCAN+U", "program": "dft", "energy_above_hull_meV_per_atom": 14}, "notes_on_the_results": {"notes": ["By their coarse meshes of k-points, the list's energies can be several meV off.", "The lowest orders that were compared lie within 1 meV per magnetic atom of each other, so in this method the crystal would order only below about 10 K, if at all, unless other pairs of spins couple more strongly.", "The magnetic order is undecided, since the lowest states are too close to rank with confidence. One of them has opposed spins and no net moment, and the values are for another.", "This is the lowest state found from five collinear starts. The list's distances and energies, per U, are from rougher runs with fewer k-points, on the structure relaxed from parallel spins. With the full k-points, and relaxed only where that promised a gain, the best other state lies within 0.1 meV per U of it. In the rougher runs, an opposed order at +0.1 meV per U has a gap in r²SCAN+U that is 0.12 eV wider than parallel spins'. The list leaves out the state without moments, which lies at +896.", "The electrons with a U may settle in several states, and this is the lowest that a search found in this cell."]}}